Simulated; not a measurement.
{"formula": "RbF", "space_group": "Fm-3m", "property": "the elastic constants, and the bulk, shear and Young's moduli", "method": {"name": "small strains, starting from the crystal as relaxed in r²SCAN", "program": "VASP 6.6.1", "run_in": "r²SCAN", "as_run": ["VASP strained the relaxed crystal, in r²SCAN."], "in_general": "The cell is strained slightly along each independent direction, its atoms are relaxed, and the elastic constants are read from the stresses, in the ground state's own method and magnetic order. The moduli are Hill's means for a dense polycrystal at 0 K. They say how a perfect crystal gives at first, and nothing of when it yields or breaks. Our DFT code, VASP or ABINIT gives the forces and stresses, and our own scripts fit the constants to them. Outside our DFT code they also relax the atoms, and they correct VASP's stress for its cutoff."}, "notes": ["VASP strained the relaxed crystal, in r²SCAN."], "values": {"bulk_modulus_in_GPa": 30, "shear_modulus_in_GPa": 15, "Young's_modulus_in_GPa": 37}, "structure": {"cell": {"a": 5.64}, "sites": [["Rb", "4a", 0, 0, 0], ["F", "4b", 0.5, 0.5, 0.5]], "relaxed_in": "r²SCAN", "starting_structure": "a measured one from the Crystallography Open Database"}, "notes_on_the_results": {"notes": ["Elastic constants in GPa (atoms relaxed under strains of about 1%): C₁₁ = 64.4, C₁₂ = 12.3, C₄₄ = 9.6.", "A polycrystal, by Hill's mean: bulk modulus 29.7 GPa, shear modulus 14.5 GPa, Young's modulus 37.4 GPa, Poisson's ratio 0.29."]}, "run_times": {"this_calculation": ["The learned potential PET-OMat, finite-difference Hessian to precondition DFT's relaxation, 2 runs (2 atoms): 1 s each on 4 vCPUs (AMD EPYC).", "VASP, r²SCAN relaxation in a fixed cell for the elastic constants, 2 runs (2 atoms, 432 k-points, 1 step): 25 to 28 s each on 4 vCPUs (AMD EPYC).", "Together these used 3.7 vCPU-minutes."]}}